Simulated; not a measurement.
{"formula": "Nb2(PO4)3", "space_group": "C2/c", "property": "pair of antisites", "of": {"defect": "O and P on each other's sites", "charge": 0}, "method": {"name": "r²SCAN supercell, relaxed in a fixed cell", "program": "dft", "known_error": "It wasn't checked against measurement; in our tests larger cells changed it by up to 0.52 eV, and may change it by more where the two atoms aren't neighbours or leave their sites."}, "notes": ["An element's sites are numbered in the order in which the structure lists them.", "The remaining notes are on the crystal's structure and ground state.", "Without a U, r²SCAN can turn an insulating oxide or halide with moments into a metal.", "r²SCAN can give a metal moments that are too large, or that the real one lacks, and can choose the wrong order."], "caution": "The crystal's structure or ground state is in some doubt; see the notes after the results.", "structure": {"cell": {"a": 15.166, "b": 8.751, "c": 8.925, "beta": 123.86}, "sites": [["Nb", "8f", 0.1073, 0.2491, 0.0757], ["P", "4e", 0, 0.4673, 0.25], ["P", "8f", 0.1404, 0.1114, 0.7449], ["O", "8f", 0.0465, 0.1822, 0.5738], ["O", "8f", 0.0653, 0.4318, 0.9176], ["O", "8f", 0.0768, 0.3682, 0.2331], ["O", "8f", 0.133, 0.138, 0.9064], ["O", "8f", 0.1421, 0.0625, 0.2191], ["O", "8f", 0.2429, 0.1789, 0.7789]], "relaxed_in": "r²SCAN", "starting_structure": "a measured one from the Crystallography Open Database"}, "values": {"energy_to_exchange_two_nearby_atoms_eV": null}, "ground_state": {"method": "r²SCAN", "program": "dft", "energy_above_hull_meV_per_atom": 0, "magnetic_order": "ferromagnetic", "kind_of_order_is_decided_in_this_method": false}, "notes_on_the_results": {"notes": ["Its energy isn't settled. A pair that lies 0.05 eV above the cheapest fails a check. It changes the moments of atoms over 5.1 Å away by up to 0.4 μB, so the supercell has left the crystal's magnetic state. In a supercell of 102 atoms that repeats every 9.0 Å, the calculation gave 8.44 eV for the exchange of O4–P2 (3.58 Å). The cell's net moment changed by −6.07 μB. A lone swap's energy in this crystal may be very different, so nothing here counts as a value. A learned potential (PET-OMat) finds the crystal itself ready to distort, which may be its own error, so DFT started from the undistorted crystal. Other minima weren't looked for, and one may be lower. O5–P2 (1.54 Å), O1–P2 (1.52 Å), O6–P2 (1.53 Å), O3–P1 (1.53 Å), O2–P1 (1.53 Å) and O4–P2 (1.53 Å) don't count, since on relaxing one of the two atoms goes back to its own site. But the exchange of O5–P2 (1.54 Å) then leaves another defect, with an atom of P 1.4 Å from the nearest P site. That takes only about 1.1 eV, on the relaxation's k-points and with no further check, so the crystal may disorder more easily than its swap suggests.", "The remaining notes are on the crystal's structure and ground state.", "The crystal's relaxation began in space group R-3c with 34 atoms in the primitive cell, and didn't keep that symmetry.", "The magnetic order is undecided, since the lowest states are too close to rank with confidence.", "The ground state's Fermi level lies about 0.2 eV above a gap of about 3.4 eV, with 2 electrons between them for every 34 atoms."]}, "run_times": {"this_property": ["The learned potential PET-OMat, relaxations of a supercell with an antisite pair, 2 runs (102 atoms): 4.2 min (11 defect positions) and 5.0 min (22 defect positions) on 16 vCPUs.", "r²SCAN relaxation in a fixed cell, 57 runs (102 atoms, 12 k-points, spin-polarised): from 3.1 min (6 steps) to 19 min (44 steps) on 16 vCPUs (AMD EPYC), summing to 11 h.", "r²SCAN relaxation in a fixed cell, unconverged (102 atoms, 12 k-points, spin-polarised, 60 steps): 25 min on 16 vCPUs (AMD EPYC).", "r²SCAN single point, 2 runs (34 atoms, spin-polarised): 16 s (36 k-points) and 2.5 min (336 k-points) on 16 vCPUs (AMD EPYC).", "r²SCAN single point, 3 runs (102 atoms, 112 k-points, spin-polarised): 6.1 to 11 min each on 32 vCPUs (AMD EPYC), summing to 27 min.", "Together these used 200 vCPU-hours.", "Its runs, timed or not, include those on the perfect crystal."]}}